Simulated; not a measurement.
{"formula": "La3WO6Cl3", "space_group": "P6_3/m", "property": "electric field gradients and quadrupole couplings", "method": {"name": "r²SCAN", "program": "dft", "known_error": "In our tests on 74 crystals, 83 quadrupole couplings of various elements lay typically 10% from the measured ones, and within 25% four times in five, though small ones can be far off."}, "notes": ["The gradients are for atoms at rest. Vzz is the tensor's principal value of largest size. A coupling is the size of eQVzz/h, for the isotope's tabulated quadrupole moment Q (Stone, IAEA, INDC(NDS)-0833, 2021).", "Spin–orbit coupling is left out, which can move the gradients at and beside W. In our tests it moved some heavy elements' by next to nothing, and Bi's in Bi₂Se₃ by over half.", "We haven't compared a gradient at W with measurement, so the known error doesn't cover it.", "The remaining notes are on the crystal's structure and ground state.", "In a wide-gap oxide of Ti, V, Nb, Ta, Mo or W, the gap in r²SCAN is typically 0 to 15% below the measured edge of absorption, by our tests."], "caution": "Some of these results are doubtful; see the notes after them.", "values": {"sites": {"La": {"Vzz_1e21_V_per_m2": -3.41, "asymmetry": 0.5, "isotope": "139La", "quadrupole_coupling_size_MHz": 17.0, "highest_NQR_line_MHz": 3.55}, "W": {"Vzz_1e21_V_per_m2": -48.4, "asymmetry": 0.0}, "O": {"Vzz_1e21_V_per_m2": 3.69, "asymmetry": 0.85, "isotope": "17O", "quadrupole_coupling_size_MHz": 2.28, "highest_NQR_line_MHz": 0.619}, "Cl": {"Vzz_1e21_V_per_m2": -3.32, "asymmetry": 0.5, "Vzz_axis": "at right angles to c", "isotope": "35Cl", "quadrupole_coupling_size_MHz": 6.55, "highest_NQR_line_MHz": 3.41}}}, "structure": {"cell": {"a": 9.446, "c": 5.447}, "sites": [["La", "6h", 0.4054, 0.0899, 0.25], ["W", "2c", "1/3", "2/3", 0.25], ["O", "12i", 0.1635, 0.5273, 0.0229], ["Cl", "6h", 0.0476, 0.8062, 0.25]], "relaxed_in": "r²SCAN", "starting_structure": "a measured one from the Crystallography Open Database"}, "ground_state": {"method": "r²SCAN", "program": "dft", "energy_above_hull_meV_per_atom": 0, "magnetic_order": "none"}, "notes_on_the_results": {"notes": ["By Löwdin's projections, Cl's p orbital along the axis of Vzz holds 1.87 electrons, and the two across it 1.79 each on average. These counts move charge from anions to cations, so they compare only between sites with like neighbours, and to about 0.03 electron. In our tests an imbalance of under 0.2 electron followed the gradient poorly.", "Where the asymmetry is near 1, Vzz's sign and axis say little."]}, "run_times": {"this_property": ["r²SCAN single point with electric field gradients (26 atoms, 112 k-points): 7 s on 16 vCPUs (AMD EPYC).", "r²SCAN single point (26 atoms, 112 k-points): 12 s on 16 vCPUs (AMD EPYC).", "Together these used 5.1 vCPU-minutes."]}}